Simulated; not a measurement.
{"formula": "C8H8BrNO", "space_group": "P-1", "property": "orbital make-up of the electronic states", "method": {"name": "r²SCAN+rVV10, with Löwdin's projections of the states", "program": "our DFT code", "known_error": "In our tests on 61 crystals, our DFT code and VASP agreed within 0.05 eV on a centre and 1 point on a share nine times in ten, but another choice of orbitals often changes a share by 10 to 60% of itself, and typically moves a centre by 0.1 eV, or by 0.3 for an early metal's d and 0.7 for a metal's p."}, "notes": ["Our DFT code projects the states on free atoms' orbitals, made orthogonal by Löwdin's method, and our own script averages over energy, so counts and shares are approximate.", "A shell's centre is the mean energy of the middle 80% of its filled states, over all its element's atoms, and its marks are the means around their 10% and 90% points. Its count includes its share of the bonds, so a formally empty shell has one too.", "What a shell has below the lowest energy that is counted, as in the 2s bands of N, O and F, is left out, so its count can be short.", "Energies are from the valence-band top, and states are counted down to −12 eV. A shell may have gaps between its marks, so its centre is a mean and needn't be a level. Weight in a distant band can pull a mark far out, and the centre too.", "The shares of the highest filled and the lowest empty state are means over any states that are degenerate with them. Those within 0.3 eV can differ, since a flatter band nearby can outweigh that state.", "The rest of the states lies in shells that aren't named, such as most elements' outer s, or in no orbital, as between the atoms.", "These states are calculated without spin–orbit coupling, which would split Br 4p.", "The remaining notes are on the crystal's structure and ground state.", "In a crystal of molecules, the gap in r²SCAN+rVV10 was typically 35 to 45% narrower than by G₀W₀ in our tests."], "structure": {"cell": {"a": 9.109, "b": 9.099, "c": 10.891, "alpha": 100.34, "beta": 102.58, "gamma": 110.54}, "sites": [["C", "2i", 0.0209, 0.1633, 0.3447], ["C", "2i", 0.0329, 0.2006, 0.1243], ["C", "2i", 0.0976, 0.1837, 0.4751], ["C", "2i", 0.113, 0.2139, 0.2609], ["C", "2i", 0.1198, 0.31, 0.0521], ["C", "2i", 0.1875, 0.6071, 0.4977], ["C", "2i", 0.2333, 0.6047, 0.6274], ["C", "2i", 0.2474, 0.7544, 0.4678], ["C", "2i", 0.2685, 0.2529, 0.522], ["C", "2i", 0.2849, 0.2808, 0.3109], ["C", "2i", 0.2954, 0.6193, 0.9177], ["C", "2i", 0.3434, 0.7463, 0.7265], ["C", "2i", 0.3538, 0.8979, 0.5647], ["C", "2i", 0.3633, 0.2992, 0.4407], ["C", "2i", 0.4031, 0.893, 0.693], ["C", "2i", 0.3987, 0.7405, 0.8623], ["H", "2i", 0.0255, 0.1491, 0.5403], ["H", "2i", 0.0415, 0.3671, 0.0097], ["H", "2i", 0.1122, 0.8876, 0.6912], ["H", "2i", 0.1054, 0.4954, 0.4218], ["H", "2i", 0.1397, 0.2391, 0.9699], ["H", "2i", 0.173, 0.5449, 0.8492], ["H", "2i", 0.1846, 0.4897, 0.6506], ["H", "2i", 0.2367, 0.4055, 0.1156], ["H", "2i", 0.2898, 0.9991, 0.0858], ["H", "2i", 0.284, 0.6843, 1.0074], ["H", "2i", 0.2935, 0.0745, 0.9099], ["H", "2i", 0.3546, 0.5391, 0.9447], ["H", "2i", 0.3599, 0.3181, 0.2483], ["H", "2i", 0.3961, 1.0127, 0.5406], ["H", "2i", 0.4839, 1.0056, 0.7686], ["H", "2i", 0.4963, 0.3511, 0.4779], ["O", "2i", 0.1784, 0.9086, 0.0588], ["O", "2i", 0.406, 0.162, 0.9431], ["N", "2i", 0.1156, 0.9079, 0.9305], ["N", "2i", 0.4554, 0.1538, 0.0704], ["Br", "2i", 0.18, 0.7649, 0.293], ["Br", "2i", 0.3729, 0.2889, 0.7026]], "relaxed_in": "r²SCAN+rVV10", "starting_structure": "a measured one from the Crystallography Open Database"}, "values": {"filled_shells": {"C 2p": {"electrons_per_atom": 2.8, "centre_eV": -4.79, "lower_mark_eV": -9.1, "upper_mark_eV": -1.2}, "H 1s": {"electrons_per_atom": 0.6, "centre_eV": -5.53, "lower_mark_eV": -9.5, "upper_mark_eV": -3.3}, "O 2p": {"electrons_per_atom": 4.5, "centre_eV": -4.51, "lower_mark_eV": -8.5, "upper_mark_eV": -0.6}, "N 2p": {"electrons_per_atom": 3.2, "centre_eV": -4.21, "lower_mark_eV": -8.2, "upper_mark_eV": -0.6}, "Br 4p": {"electrons_per_atom": 5.0, "centre_eV": -2.41, "lower_mark_eV": -5.6, "upper_mark_eV": -1.1}}, "shares_within_0.3_eV_of_the_valence_band_top_percent": {"C 2p": 47, "O 2p": 23, "N 2p": 16, "Br 4p": 12, "H 1s": 1, "the rest": 1}, "shares_within_0.3_eV_of_the_conduction_band_bottom_percent": {"C 2p": 67, "N 2p": 20, "O 2p": 4, "H 1s": 2, "Br 4p": 2, "the rest": 5}, "shares_of_the_highest_filled_state_percent": {"C 2p": 48, "O 2p": 22, "N 2p": 15, "Br 4p": 13, "H 1s": 1, "the rest": 1}, "shares_of_the_lowest_empty_state_percent": {"C 2p": 68, "N 2p": 19, "O 2p": 4, "H 1s": 2, "Br 4p": 2, "the rest": 5}}, "ground_state": {"method": "r²SCAN+rVV10", "program": "our DFT code", "energy_above_hull_meV_per_atom": 333, "magnetic_order": "none"}, "run_times": {"this_property": ["Our DFT code, r²SCAN+rVV10 single point with density of states (76 atoms, 3×3×3 k-mesh, 294-point k-mesh for the density of states): 5.3 min on 16 vCPUs (Intel Xeon)."]}}